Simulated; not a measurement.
{"formula": "Zn5Al4", "space_group": "I4/mmm", "property": "orbital make-up of the electronic states", "method": {"name": "r²SCAN, with Löwdin's projections of the states", "program": "our DFT code", "known_error": "In our tests on 61 crystals, our DFT code and VASP agreed within 0.05 eV on a centre and 1 point on a share nine times in ten, but another choice of orbitals often changes a share by 10 to 60% of itself, and typically moves a centre by 0.1 eV, or by 0.3 for an early metal's d and 0.7 for a metal's p."}, "notes": ["Our DFT code projects the states on free atoms' orbitals, made orthogonal by Löwdin's method, and our own script averages over energy, so counts and shares are approximate.", "A shell's centre is the mean energy of the middle 80% of its filled states, over all its element's atoms, and its marks are the means around their 10% and 90% points. Its count includes its share of the bonds, so a formally empty shell has one too.", "In our tests against measurement (in arXiv:1505.05245 and arXiv:2007.11150), r²SCAN put the d states of Zn and Cd 1.6 to 3.2 eV too high.", "Energies are from the Fermi level, and states are counted down to −17 eV. A shell may have gaps between its marks, so its centre is a mean and needn't be a level. Weight in a distant band can pull a mark far out, and the centre too.", "Densities of states are of both spins, and are converged to about 5%, except beside narrow peaks and in dips. Those at the Fermi level are averaged over about 0.1 eV, so beside a steep edge they take in its tail."], "caution": "Some of these results are doubtful; see the notes after them.", "structure": {"cell": {"a": 8.369, "c": 3.92}, "sites": [["Zn", "2a", 0, 0, 0], ["Zn", "8i", 0.335, 0, 0], ["Al", "8h", 0.3331, 0.3331, 0]], "relaxed_in": "r²SCAN", "starting_structure": "a calculated one from the Alexandria database"}, "values": {"filled_shells": {"Zn 3d": {"electrons_per_atom": 10.0, "centre_eV": -7.95, "lower_mark_eV": -8.4, "upper_mark_eV": -7.5}, "Al 3p": {"electrons_per_atom": 2.8, "centre_eV": -4.45, "lower_mark_eV": -8.9, "upper_mark_eV": -0.9}}, "states_at_the_fermi_level_per_eV_per_atom": 0.27, "mean_states_per_eV_per_atom_in_ranges_from_the_fermi_level": {"−1.5 to 0 eV": 0.3, "−0.3 to 0 eV": 0.29, "0 to 0.3 eV": 0.29, "0 to 1.5 eV": 0.32}, "shares_at_the_fermi_level_percent": {"Al 3p": 46, "Zn 3d": 2, "the rest": 51}, "states_at_the_fermi_level_per_eV_per_atom_of_its_element": {"Zn 3d": 0.011, "Al 3p": 0.28}}, "ground_state": {"method": "r²SCAN", "program": "our DFT code", "energy_above_hull_meV_per_atom": 47, "magnetic_order": "none"}, "notes_on_the_results": {"notes": ["Within 1.5 eV of the Fermi level the density of states, per eV and atom and averaged over about 0.1 eV, is highest (0.34) at +0.45 eV. Within 1.5 eV of the Fermi level it is lowest (0.27) at the Fermi level.", "The rest of the states lies in shells that aren't named, such as most elements' outer s, or in no orbital, as between the atoms. At the Fermi level it is so large that the named shells are a poor description. Most metals' empty p shells aren't projected on, so their neighbours' counts and shares take in part of that weight.", "The remaining notes are on the crystal's structure and ground state.", "Another structure of this formula, one from Alexandria in space group I4/mmm too but with its atoms arranged differently, lies 7 meV per atom below the crystal."]}, "run_times": {"this_property": ["Our DFT code, r²SCAN single point with density of states (9 atoms, 10×10×10 k-mesh, 19×19×19 k-mesh for the density of states): 19 s on 16 vCPUs (AMD EPYC)."]}}